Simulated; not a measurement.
{"material": "amorphous SiO₂/largely crystalline HfO₂ with an oxide layer of 50% C and 50% Ta", "family": "dipole layers between amorphous silica and largely crystalline hafnia", "design": {"dopant": "Ta", "codopant": "C", "share": 50}, "added_cations_1e14_per_cm2": {"C": 3.63, "Ta": 3.63}, "method": "Learned potentials made this structure. NEP89 quenched the two films, and PET-MAD relaxed them, and then, with every mass set to 25 u, melted the middle of the stack at 5000 K, held it at 3200 K for 4.5 ps, cooled it to 1400 K in 9 ps and then to 100 K, and relaxed it. r²SCAN at 500 eV (PAW, Γ point, dipole correction) then relaxed it for up to 12 steps, towards 0.12 eV/Å. Atoms tagged 0 stayed where the potentials put them, and those tagged 2 moved as one body. The undoped stacks' and crystalline oxides' values were calculated beforehand in the DFT code, with the same PAW files. A threshold shift is the vacuum step of a blank, which is the same stack with a layer of HfO₂, less this stack's. In trials with C alone, no chain of bonds joined the silica to the hafnia in 12 of 16 cells. The shift of such a cell is that of two separate faces with the oxide between them, and not of a bonded gate stack. About half of the carbon was free CO₂.", "check_against_measurements": "This method missed its check: for six elements, differences between mean shifts were 0.32 V off, where 0.25 was allowed and predicting no change gives 0.44. That supports a large change's direction, and not its size. The other quantities are unchecked.", "limits": "There is no silicon channel, gate metal or fixed charge, and the layer was put at the interface by hand. The potentials have no explicit long-range electrostatics. PET-MAD's energies favour large dipoles more than r²SCAN's do, so it probably exaggerates differences between layers. The slab's free faces can set its gap. The melt's height is fixed by an assumed volume for each oxide, which the added thickness mostly repeats.", "note": "This is one small glass. Its step scatters from glass to glass by 0.6 to 1.2 V, depending on the layer, so only the mean of many is a prediction. A state's shares are as the DFT code divides it among the atoms, and another division would give other shares.", "zero_of_the_shifts": "The blank only adds HfO₂ to HfO₂, which should shift nothing, yet its vacuum step lies 0.26 ± 0.05 V from that of the stack with no layer, for an unknown cause. So the zero of these shifts is unsure by about that much, and those from the blank were mostly more negative than the measured ones.", "threshold_shift_of_all_cells_V": {"mean": -0.28, "standard_error": 0.088, "cells": 122, "mean_from_the_stack_with_no_layer": -0.017}, "r2SCAN": {"vacuum_step_hafnia_less_silica_eV": -1.259, "slab_gap_eV": 4.375, "highest_filled_state_shares": {"Si": 0.0, "O": 0.95, "Hf": 0.04, "C": 0.0, "Ta": 0.01}, "lowest_empty_state_shares": {"Si": 0.0, "O": 0.35, "Hf": 0.16, "C": 0.0, "Ta": 0.48}, "threshold_shift_V": -0.268, "largest_force_left_eV_per_angstrom": 0.861, "dopants": {"C": {"effective_coordination_number": 2.34, "oxygen_bond_angstrom": 1.216, "share_of_its_oxygens_on_Si": 0.3, "share_of_its_oxygens_on_Hf": 0.2}, "Ta": {"effective_coordination_number": 5.0, "oxygen_bond_angstrom": 1.94, "share_of_its_oxygens_on_Si": 0.16, "share_of_its_oxygens_on_Hf": 0.74}}, "Si_O_Si_bridges": 44, "oxygens_on_one_Si": 8, "O_O_bonds": 0}, "structure_from_the_learned_potentials": {"cell_angstrom": [10.5, 10.5, 30.0], "elements": "Si Si O O Si O Si O Si Si O O O O O O Si O O Si O O Si O O O O O Si O O O O Si O O Si Si O O Si O Si Si O O Si Si O O O O O O Si O O O O O O O Si O O Si O Si Si O O Si O O O Hf Hf O Hf Hf O Hf Hf O O O O O O Hf O O O O O O O O O Hf Hf O O O Hf Hf O O O Hf O O O O Hf O Hf O O Hf Hf O Hf Hf Hf Hf O O O O O Hf O Hf O O O O O Hf O O O Hf O O O C O C Ta Ta O C O O O O O O O O O O Ta Ta C O O O", "tags": "10101111000111100010000110110000000110011110001110101001110001100001000111221222111212212211122122212112111212222121112212112121112222112121112211111111111111111111111111", "positions_angstrom": [[3.074, 10.31, 14.296], [3.743, 7.962, 6.104], [1.731, 9.854, 17.023], [6.683, 7.696, 7.999], [0.165, 10.028, 13.845], [1.165, 7.764, 9.471], [6.126, 7.015, 11.973], [2.728, 5.634, 9.186], [7.82, 4.75, 7.157], [2.595, 2.684, 7.434], [5.491, 1.182, 6.271], [0.71, 10.241, 9.262], [10.403, 5.052, 9.982], [5.073, 8.233, 12.085], [6.885, 9.752, 9.556], [7.615, 5.301, 8.676], [2.109, 6.927, 8.414], [10.08, 1.79, 8.27], [6.361, 6.769, 10.405], [6.416, 6.373, 8.884], [4.412, 10.348, 8.233], [3.906, 3.559, 7.753], [4.159, 0.345, 6.696], [7.548, 7.299, 12.661], [5.356, 5.669, 12.449], [9.396, 4.462, 6.994], [4.385, 10.326, 13.346], [4.842, 0.181, 10.796], [6.806, 7.455, 6.388], [1.114, 6.364, 7.282], [6.284, 1.548, 8.767], [2.072, 2.208, 8.87], [2.573, 7.153, 5.252], [4.028, 4.717, 8.874], [5.128, 5.672, 8.221], [9.731, 8.72, 13.681], [10.397, 8.811, 9.326], [6.64, 1.864, 7.202], [7.368, 5.939, 6.132], [4.074, 3.445, 13.065], [8.84, 7.362, 13.663], [0.89, 3.358, 14.792], [7.949, 9.99, 10.764], [9.496, 8.738, 6.46], [3.752, 9.564, 5.804], [1.523, 3.654, 6.76], [5.333, 9.834, 12.12], [0.742, 1.373, 9.298], [4.516, 4.164, 10.341], [0.493, 5.216, 5.064], [6.109, 3.1, 12.381], [6.892, 3.44, 6.925], [1.75, 9.621, 13.636], [9.544, 8.254, 8.021], [1.056, 6.641, 5.69], [9.237, 8.97, 10.503], [9.252, 3.005, 12.425], [0.445, 1.993, 10.741], [3.296, 7.754, 7.669], [2.926, 1.389, 6.543], [8.011, 1.134, 6.804], [8.531, 1.001, 10.754], [9.679, 1.655, 11.692], [10.473, 7.84, 5.507], [5.292, 7.533, 5.772], [9.605, 1.288, 6.776], [10.063, 10.273, 6.394], [5.57, 0.199, 9.334], [0.107, 3.94, 6.056], [7.954, 8.522, 5.917], [10.096, 2.412, 5.668], [4.967, 4.218, 11.879], [5.893, 0.499, 19.244], [5.493, 9.286, 21.261], [1.948, 3.995, 23.119], [8.668, 0.494, 24.5], [1.718, 9.189, 19.153], [4.666, 7.499, 22.925], [3.421, 0.496, 24.51], [6.082, 2.245, 23.4], [5.851, 5.747, 21.277], [4.687, 7.436, 20.869], [1.786, 2.061, 19.432], [9.919, 3.998, 22.914], [0.047, 0.422, 15.203], [9.918, 0.496, 22.918], [4.717, 2.249, 24.876], [1.014, 4.078, 19.529], [4.667, 0.499, 22.922], [0.835, 5.746, 23.4], [0.731, 7.281, 19.178], [8.512, 9.137, 20.809], [5.846, 2.251, 21.254], [9.916, 7.497, 22.915], [1.947, 7.498, 23.12], [3.596, 5.817, 15.892], [9.965, 2.248, 24.874], [7.525, 9.247, 24.924], [7.525, 5.742, 24.929], [7.224, 9.306, 19.174], [6.082, 9.246, 23.402], [10.103, 2.603, 17.008], [6.033, 3.996, 19.425], [2.274, 2.246, 24.936], [9.767, 7.458, 20.724], [9.678, 0.452, 20.733], [0.615, 5.799, 21.3], [2.276, 9.246, 24.935], [0.588, 9.18, 21.124], [3.42, 7.496, 24.512], [7.197, 0.496, 23.109], [4.667, 4.003, 22.925], [1.947, 0.496, 23.122], [2.983, 0.103, 19.787], [0.834, 2.245, 23.404], [8.384, 0.52, 19.156], [7.185, 2.211, 19.397], [8.607, 5.706, 21.066], [9.966, 9.242, 24.875], [8.671, 7.492, 24.501], [9.828, 3.98, 20.782], [7.524, 2.243, 24.923], [4.625, 0.642, 20.787], [7.174, 5.698, 19.597], [0.833, 9.245, 23.403], [9.872, 4.202, 13.832], [7.197, 3.996, 23.11], [9.673, 5.672, 16.979], [8.637, 4.104, 19.089], [2.644, 1.237, 14.872], [7.194, 7.494, 23.116], [3.42, 3.996, 24.511], [9.966, 5.743, 24.872], [8.67, 3.993, 24.499], [0.591, 2.162, 21.22], [3.462, 4.933, 19.075], [4.717, 5.746, 24.886], [8.589, 7.228, 19.038], [2.274, 5.746, 24.931], [4.519, 4.09, 20.736], [3.25, 5.681, 21.375], [7.09, 5.67, 17.442], [4.719, 9.248, 24.881], [6.08, 5.743, 23.408], [7.706, 8.821, 17.352], [8.607, 2.298, 20.909], [6.989, 9.945, 12.12], [2.834, 9.241, 16.765], [0.526, 0.441, 19.209], [0.533, 4.843, 10.922], [2.048, 5.852, 19.864], [1.13, 1.879, 15.914], [10.194, 0.507, 12.672], [4.494, 6.457, 15.541], [3.4, 2.425, 20.571], [5.482, 2.18, 14.398], [8.476, 4.007, 15.146], [1.146, 4.626, 11.891], [2.148, 2.145, 17.482], [5.388, 7.099, 15.17], [2.943, 7.752, 20.05], [9.777, 6.099, 13.32], [8.238, 7.236, 15.144], [3.292, 8.51, 17.677], [8.717, 3.827, 17.027], [8.308, 6.988, 17.0], [5.247, 2.798, 13.423], [3.471, 9.353, 15.626], [7.337, 2.642, 17.44], [6.045, 7.497, 19.403]]}, "structure_after_r2SCAN": {"cell_angstrom": [10.5, 10.5, 30.0], "elements": "Si Si O O Si O Si O Si Si O O O O O O Si O O Si O O Si O O O O O Si O O O O Si O O Si Si O O Si O Si Si O O Si Si O O O O O O Si O O O O O O O Si O O Si O Si Si O O Si O O O Hf Hf O Hf Hf O Hf Hf O O O O O O Hf O O O O O O O O O Hf Hf O O O Hf Hf O O O Hf O O O O Hf O Hf O O Hf Hf O Hf Hf Hf Hf O O O O O Hf O Hf O O O O O Hf O O O Hf O O O C O C Ta Ta O C O O O O O O O O O O Ta Ta C O O O", "tags": "10101111000111100010000110110000000110011110001110101001110001100001000111221222111212212211122122212112111212222121112212112121112222112121112211111111111111111111111111", "positions_angstrom": [[3.101, 9.989, 14.354], [3.743, 7.962, 6.104], [1.783, 9.262, 17.05], [6.683, 7.696, 7.999], [0.186, 9.773, 13.903], [1.17, 7.744, 9.478], [6.155, 6.883, 11.997], [2.729, 5.63, 9.179], [7.82, 4.75, 7.157], [2.595, 2.684, 7.434], [5.491, 1.182, 6.271], [0.714, 10.212, 9.197], [10.529, 4.902, 10.181], [5.088, 8.083, 12.118], [6.934, 9.763, 9.523], [7.615, 5.301, 8.676], [2.109, 6.927, 8.414], [10.08, 1.79, 8.27], [6.395, 6.727, 10.418], [6.416, 6.373, 8.884], [4.412, 10.348, 8.233], [3.906, 3.559, 7.753], [4.159, 0.345, 6.696], [7.561, 7.118, 12.732], [5.386, 5.521, 12.44], [9.396, 4.462, 6.994], [4.367, 10.109, 13.36], [4.884, 0.072, 10.813], [6.806, 7.455, 6.388], [1.114, 6.364, 7.282], [6.284, 1.548, 8.767], [2.072, 2.208, 8.87], [2.573, 7.153, 5.252], [4.028, 4.717, 8.874], [5.128, 5.672, 8.221], [9.704, 8.49, 13.811], [10.408, 8.788, 9.322], [6.64, 1.864, 7.202], [7.368, 5.939, 6.132], [4.502, 3.023, 12.898], [8.82, 7.122, 13.778], [1.015, 3.115, 14.926], [7.967, 9.918, 10.774], [9.496, 8.738, 6.46], [3.752, 9.564, 5.804], [1.523, 3.654, 6.76], [5.346, 9.689, 12.135], [0.749, 1.342, 9.29], [4.508, 4.114, 10.31], [0.493, 5.216, 5.064], [6.475, 3.093, 11.977], [6.892, 3.44, 6.925], [1.76, 9.336, 13.692], [9.544, 8.254, 8.021], [1.056, 6.641, 5.69], [9.259, 8.913, 10.501], [9.456, 2.812, 12.595], [0.498, 1.837, 10.787], [3.296, 7.754, 7.669], [2.926, 1.389, 6.543], [8.011, 1.134, 6.804], [8.559, 0.922, 10.867], [9.776, 1.473, 11.789], [10.473, 7.84, 5.507], [5.292, 7.533, 5.772], [9.605, 1.288, 6.776], [10.063, 10.273, 6.394], [5.591, 0.178, 9.335], [0.107, 3.94, 6.056], [7.954, 8.522, 5.917], [10.096, 2.412, 5.668], [5.14, 4.087, 11.777], [6.021, -0.039, 19.334], [5.668, 8.724, 21.318], [2.106, 3.428, 23.202], [8.825, -0.073, 24.584], [1.879, 8.624, 19.195], [4.824, 6.932, 23.008], [3.579, -0.071, 24.593], [6.24, 1.678, 23.483], [6.011, 5.188, 21.363], [4.847, 6.872, 20.949], [1.94, 1.483, 19.532], [10.076, 3.431, 22.998], [0.112, 0.17, 15.262], [10.075, -0.07, 23.002], [4.875, 1.682, 24.96], [1.182, 3.52, 19.642], [4.824, -0.067, 23.006], [0.992, 5.179, 23.484], [0.904, 6.727, 19.25], [8.677, 8.565, 20.905], [6.003, 1.681, 21.335], [10.074, 6.93, 22.999], [2.105, 6.931, 23.204], [3.049, 5.321, 16.222], [10.123, 1.682, 24.958], [7.683, 8.68, 25.008], [7.682, 5.175, 25.013], [7.33, 8.766, 19.322], [6.24, 8.679, 23.486], [10.179, 2.238, 17.107], [6.217, 3.444, 19.535], [2.432, 1.679, 25.019], [9.938, 6.904, 20.802], [9.842, -0.113, 20.821], [0.789, 5.253, 21.376], [2.433, 8.68, 25.018], [0.754, 8.615, 21.201], [3.577, 6.929, 24.595], [7.354, -0.071, 23.192], [4.825, 3.436, 23.008], [2.104, -0.071, 23.205], [3.125, -0.452, 19.86], [0.992, 1.679, 23.487], [8.517, -0.039, 19.279], [7.325, 1.64, 19.497], [8.77, 5.16, 21.183], [10.124, 8.675, 24.958], [8.828, 6.925, 24.585], [9.991, 3.433, 20.858], [7.681, 1.676, 25.007], [4.761, 0.084, 20.878], [7.356, 5.148, 19.708], [0.991, 8.678, 23.487], [9.965, 3.991, 14.039], [7.355, 3.429, 23.193], [9.783, 5.268, 16.886], [8.818, 3.621, 19.156], [2.72, 0.902, 14.993], [7.351, 6.927, 23.2], [3.577, 3.429, 24.594], [10.123, 5.176, 24.955], [8.828, 3.426, 24.583], [0.746, 1.593, 21.3], [3.637, 4.358, 19.165], [4.874, 5.18, 24.97], [8.767, 6.648, 19.104], [2.431, 5.18, 25.014], [4.687, 3.53, 20.825], [3.411, 5.124, 21.464], [7.252, 5.088, 17.52], [4.876, 8.682, 24.964], [6.237, 5.177, 23.491], [7.797, 8.322, 17.504], [8.769, 1.765, 20.976], [7.0, 9.761, 12.103], [2.933, 8.766, 16.772], [0.67, -0.126, 19.286], [0.684, 4.7, 11.109], [2.221, 5.292, 19.949], [1.204, 1.593, 15.999], [10.259, 0.25, 12.702], [4.074, 5.743, 15.898], [3.565, 1.862, 20.659], [6.154, 1.656, 13.752], [8.497, 3.566, 15.218], [1.334, 4.494, 12.059], [2.228, 1.673, 17.587], [5.089, 6.168, 15.557], [3.135, 7.185, 20.07], [9.772, 5.864, 13.443], [8.174, 6.908, 15.236], [3.477, 8.071, 17.671], [8.713, 3.376, 17.099], [8.388, 6.503, 17.07], [5.768, 2.466, 12.982], [3.541, 8.962, 15.625], [7.439, 2.103, 17.529], [6.207, 6.917, 19.49]]}, "run_times": ["melt and quench of 2 cells with the learned potential PET-MAD, 64 runs (170 atoms): 2,721 to 7,234 s each on 4 vCPUs (AMD EPYC, Intel Xeon).", "r²SCAN relaxation, 125 runs (170 atoms): 143 to 1,451 s each on 16 vCPUs (AMD EPYC, Intel Xeon).", "HSE06 single point, 4 runs (170 atoms): 526 to 774 s each on 16 vCPUs (AMD EPYC, Intel Xeon)."]}